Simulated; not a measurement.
{"formula": "Sn3Ge", "space_group": "P-4m2", "property": "vacancy", "of": {"defect": "Ge vacancy", "charge": 0}, "method": {"name": "r²SCAN supercell, relaxed in a fixed cell", "program": "dft", "known_error": "In 25 pure metals the vacancy's energy was 0.3 eV from the measured one on average and up to 1.1 eV off; no alloy or metallic compound was checked, and of magnetic compounds only two oxides, whose O vacancies were 0.3 and 0.9 eV too high."}, "notes": ["It is in a supercell of 48 atoms that repeats every 11.9 Å.", "Its cell was run without spin, so no moment was looked for. The defect shifts the Fermi level of so small a cell, so the energy can lie 0.5 eV above a lone defect's.", "The values leave out spin–orbit coupling.", "The remaining notes are on the crystal's structure and ground state.", "r²SCAN puts grey tin, the reference for Sn, about 0.1 eV per atom too far below white tin, the metal (against the real difference in Mehl et al., arXiv:2010.07168). So a metal's formation energy can be about 0.1 eV too high for each Sn atom, as our fit to measured intermetallics also finds, with a wide scatter. That changes its energy above the hull only where elemental Sn is a competing phase."], "caution": "Some of these results are doubtful; see the notes after them.", "structure": {"cell": {"a": 4.486, "c": 6.37}, "sites": [["Sn", "1a", 0, 0, 0], ["Sn", "2g", 0, 0.5, 0.266], ["Ge", "1c", 0.5, 0.5, 0.5]], "relaxed_in": "r²SCAN", "starting_structure": "an ordered model of a disordered alloy, made by putting other elements into a structure from the Materials Project or the Crystallography Open Database and relaxing it with the learned potential PET-OMat"}, "values": {"formation_energy_with_its_atom_put_in_its_element_eV": 1.69, "the_same_with_no_atom_moved_eV": 2.29, "element_as": "Ge (space group Fd-3m)", "change_of_net_moment_muB": null}, "ground_state": {"method": "r²SCAN", "program": "dft", "energy_above_hull_meV_per_atom": 40, "magnetic_order": "none"}, "notes_on_the_results": {"notes": ["Relaxing moves the nearest atoms: 4 Sn by 0.42 Å inwards on average. The distances that shorten by 0.4 Å or more, to under 3.6 Å, are 4 Sn–Sn from 4.35 to 3.56 Å.", "A learned potential (PET-OMat) gave DFT its first guess, and found no other low minimum by pushing the atoms around this vacancy. From the undistorted crystal, DFT reached the same energy.", "The crystal lies above a mixture that has elemental Ge, so Ge's chemical potential in it may be above the element's, which would raise the energy by as much."]}, "run_times": {"this_property": ["The learned potential PET-OMat, relaxations of a supercell with a vacancy (47 atoms, 1 defect position): 30 s on 16 vCPUs (AMD EPYC).", "r²SCAN relaxation in a fixed cell, 3 runs (12 k-points): from 59 s (48 atoms, 5 steps) to 70 s (47 atoms, 6 steps) on 16 vCPUs (AMD EPYC), summing to 3.2 min.", "r²SCAN single point, 3 runs: from 26 s (4 atoms, 1,152 k-points) to 2.5 min (47 atoms, 96 k-points) on 16 vCPUs (AMD EPYC), summing to 3.4 min.", "r²SCAN single point (4 atoms, 144 k-points): 10 s on 4 vCPUs (AMD EPYC).", "Together these used 1.9 vCPU-hours.", "Its runs, timed or not, include those on the perfect crystal, but not any shared ones behind its element's energy."]}}